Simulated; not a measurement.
{"formula": "Ti3NbC4", "space_group": "Cmmm", "property": "plasma frequency and Fermi velocity", "method": {"name": "r²SCAN", "program": "The DFT code and BoltzTraP2 26.3.1", "known_error": "In our tests on 28 metals, its plasma frequencies missed the measured ones by 13% in the median and were mostly too high, most of all in the magnets Fe and FeSn, at 1.7 and 2.6 times the measured."}, "notes": ["BoltzTraP2 interpolated the bands from 1024 irreducible k-points. The sums over the Fermi surface are at 300 K, without spin–orbit coupling. The plasma frequency is Drude's, unscreened. All electrons are taken to have one mean free path λ, which isn't calculated. Correlations that make electrons heavier are left out."], "values": {"plasma_frequency_eV": 5.15, "rms_fermi_velocity_1e5_m_per_s": 6.71, "resistivity_times_mean_free_path_1e-16_ohm_m2": 12.6, "lowest_plasma_frequency_eV": 5.11, "highest_plasma_frequency_eV": 5.19, "resistivity_times_mean_free_path_along_best_axis_1e-16_ohm_m2": 12.5, "resistivity_times_mean_free_path_along_worst_axis_1e-16_ohm_m2": 12.8}, "structure": {"cell": {"a": 6.179, "b": 8.729, "c": 3.093}, "sites": [["Ti", "2a", 0, 0, 0], ["Ti", "4f", 0.25, 0.25, 0.5], ["Nb", "2b", 0.5, 0, 0], ["C", "4h", 0.2463, 0, 0.5], ["C", "4i", 0, 0.2484, 0]], "relaxed_in": "r²SCAN", "starting_structure": "a calculated one from the Alexandria database"}, "ground_state": {"method": "r²SCAN", "program": "dft", "energy_above_hull_meV_per_atom": 1, "magnetic_order": "none"}, "notes_on_the_results": {"notes": ["The plasma frequency is 5.19 eV along b, 5.14 along a and 5.11 along c, with a root mean square of 5.15.", "The resistivity times λ is 12.5 × 10⁻¹⁶ Ω m² along b, 12.6 along a and 12.8 along c, with a harmonic mean of 12.6."]}, "run_times": {"this_property": ["r²SCAN single point with band energies, 4 runs (8 atoms, 540 k-points): from 10 s (bands at 152 k-points) to 29 s (bands at 1,024 k-points) on 4 vCPUs (Intel Xeon 6975P-C), summing to 65 s.", "r²SCAN single point with band energies (8 atoms, 540 k-points, bands at 387 k-points): 5 s on 16 vCPUs (AMD EPYC).", "BoltzTraP2, band interpolation and Boltzmann transport, 3 runs (8 atoms): from 6 s (4 bands, 152 irreducible k-points) to 12 s (5 bands, 1,024 irreducible k-points) on 4 vCPUs (AMD EPYC), summing to 27 s.", "Together these used 7.5 vCPU-minutes."]}}